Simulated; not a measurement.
{"formula": "Sc4Co2RuSn", "space_group": "R-3m", "property": "relaxed structure and formation energy", "method": {"name": "r²SCAN", "program": "dft", "known_error": "On magnetic metals in our tests, it missed measured formation enthalpies by 0.08 eV per atom and volumes by 2% on average. Its competing phases and elements may have used any of our builds. Put on one zero, their energies agreed within 0.13 meV per atom in nine of ten, but about one magnetic run in fifty ended in another state."}, "notes": ["A learned potential took the relaxation's first steps, and DFT finished it. No distortion of lower symmetry was looked for, except any that an order of spins or orbitals brings, so the crystal may be unstable against one.", "The values with spin–orbit coupling rest on a further run, with no atom moved and the spins started along c. All the others leave it out.", "The hull is built from a list of measured and predicted phases of these elements, in the same method. Most of those were relaxed by a learned potential and then loosely by DFT, which in a few left the potential's cell as it was.", "In our tests the cohesive energies of 22 transition metals missed by 0.4 eV per atom on average, and a compound carries its elements' errors in proportion.", "A label such as Sc1 counts that element's sites, in the structure's order.", "Our list of phases has no other structure of this formula, so none was compared.", "r²SCAN puts the magnetic metals Cr, Fe and Co too low in energy beside many of their compounds, so one that has been made can seem unstable, most of all where that element is among its competing phases. In our tests, the formation energies of CoSb, Co₂P, Zr₂Co, HfCo₂, FeGe, FeSi and Cr₃Si lay about 0.1 to 0.2 eV per atom above measured ones, but those of Pt's alloys with Cr or Fe (CrPt₃, FePt, FePt₃ and Fe₃Pt) lay about as far below. r²SCAN puts grey tin, the reference for Sn, about 0.1 eV per atom too far below white tin, the metal (against the real difference in Mehl et al., arXiv:2010.07168). So a metal's formation energy can be about 0.1 eV too high for each Sn atom, as our fit to measured intermetallics also finds, with a wide scatter. That changes its energy above the hull only where elemental Sn is a competing phase.", "r²SCAN can give a metal moments that are too large, or that the real one lacks, and can choose the wrong order."], "caution": "Some of these results are doubtful; see the notes after them.", "values": {"formation_energy_eV_per_atom": -0.489, "energy_above_hull_meV_per_atom": 31, "cohesive_energy_eV_per_atom": 4.88, "band_gap_eV": 0.0, "states_at_fermi_level_per_eV_per_atom": 0.26, "unenhanced_sommerfeld_coefficient_mJ_per_K2_per_mol_of_atoms": 0.6, "density_g_per_cm3": 6.03, "volume_Å3_per_atom": 17.81, "magnetic_order": "antiferromagnetic", "kind_of_order_is_decided_in_this_method": true, "net_moment_μB_per_formula_unit": 0.0, "formation_energy_with_spin_orbit_eV_per_atom": -0.489, "band_gap_with_spin_orbit_eV": 0.0, "states_at_fermi_level_with_spin_orbit_per_eV_per_atom": 0.26, "dimensions_of_bonding": 3, "is_polar": false, "nearest_neighbours_Å": {"Sc–Ru": 2.64, "Sc–Co": 2.74, "Sc–Sn": 2.93}, "neighbours": {"Sc1": "1 Ru at 2.64 Å, 4 Co (3 at 2.77 and 1 at 3.04 Å), 3 Sn at 2.93 Å and 6 Sc (3 at 3.25 and 3 at 3.57 Å)", "Sc2": "4 Co (1 at 2.74 and 3 at 2.92 Å), 3 Ru at 2.80 Å, 1 Sn at 3.02 Å and 6 Sc (3 at 3.12 and 3 at 3.25 Å)", "Co": "8 Sc at 2.74 to 3.04 Å and 3 Sn at 3.27 Å", "Ru": "8 Sc (2 at 2.64 and 6 at 2.80 Å) [cube]", "Sn": "8 Sc (6 at 2.93 and 2 at 3.02 Å) and 6 Co at 3.27 Å"}, "shortest_distances_of_other_pairs_Å": {"Co–Ru": 3.31}, "lowest_mixture_of_other_formulas": [{"formula": "ScCo2", "space_group": "Fd-3m", "share_of_atoms": 0.375, "formation_energy_eV_per_atom": -0.275, "structure_is_from": "the Materials Project"}, {"formula": "Sc5Sn3", "space_group": "P6_3/mcm", "share_of_atoms": 0.316, "formation_energy_eV_per_atom": -0.753, "structure_is_from": "the Materials Project"}, {"formula": "Sc3Ru2", "space_group": "I4/mmm", "share_of_atoms": 0.23, "formation_energy_eV_per_atom": -0.564, "structure_is_by_analogy": true}, {"formula": "Sc6Ru5Sn", "space_group": "Immm", "share_of_atoms": 0.079, "formation_energy_eV_per_atom": -0.632, "structure_is_from": "Alexandria"}], "energy_above_that_mixture_meV_per_atom": 31}, "structure": {"cell": {"a": 4.645, "c": 22.868}, "sites": [["Sc", "6c", 0, 0, 0.1153], ["Sc", "6c", 0, 0, 0.3681], ["Co", "6c", 0, 0, 0.2482], ["Ru", "3a", 0, 0, 0], ["Sn", "3b", 0, 0, 0.5]], "relaxed_in": "r²SCAN", "before_relaxation": {"source": "a calculated one from the Alexandria database", "space_group": "R-3m", "cell": {"a": 4.61, "c": 22.898}, "sites": [["Sc", "6c", 0, 0, 0.1156], ["Sc", "6c", 0, 0, 0.3689], ["Co", "6c", 0, 0, 0.2493], ["Ru", "3a", 0, 0, 0], ["Sn", "3b", 0, 0, 0.5]]}}, "notes_on_the_results": {"notes": ["The states at the Fermi level are averaged over about 0.1 eV. Its bands overlap so little that this average may be what gives it most of them, so they and the Sommerfeld coefficient are only rough.", "The formation energy is relative to hcp Sc (ferromagnetic in r²SCAN, unlike the real metal; the moments lower that metal by about 40 meV per Sc atom), ferromagnetic fcc Co (lower in r²SCAN than its usual form), hcp Ru and grey Sn.", "It has no gap, as the valence and conduction bands overlap, by at least 0.15 eV.", "With spin–orbit coupling it has no gap, as the valence and conduction bands overlap by at least 0.15 eV. Without it there is none, as they overlap by at least 0.15 eV. The two overlaps come from different k-points, so a change in them needn't all be the coupling's."]}, "run_times": {"relaxation_and_ground_state": ["The learned potential PET-OMat, first guess at the structure, which DFT may not use (8 atoms): 13 s on 4 vCPUs (Intel Xeon).", "r²SCAN single point, 6 runs (8 atoms): from 8 s (64 k-points, spin-polarised) to 21 s (338 k-points, spin-polarised, light settings) on 4 vCPUs (AMD EPYC), summing to 91 s.", "r²SCAN single point, 9 runs (spin-polarised): from 8 s (16 atoms, 169 k-points, light settings) to 36 s (16 atoms, 324 k-points) on 16 vCPUs, summing to 3.1 min.", "r²SCAN relaxation, 2 runs (spin-polarised): 14 s (8 atoms, 256 k-points, 6 steps) and 56 s (16 atoms, 324 k-points, 5 steps) on 16 vCPUs (AMD EPYC).", "r²SCAN single point with band energies, 3 runs (16 atoms, 392 k-points, spin-polarised): from 22 s (bands at 11 k-points) to 34 s (bands at 88 k-points) on 16 vCPUs (AMD EPYC), summing to 82 s.", "r²SCAN single point with density of states (16 atoms, 100 k-points, 800-point k-mesh for the density of states, spin-polarised): 26 s on 16 vCPUs (AMD EPYC).", "r²SCAN+SOC single point with density of states (16 atoms, 100 k-points, 800-point k-mesh for the density of states): 4.0 min on 16 vCPUs (AMD EPYC).", "r²SCAN+SOC single point with band energies (16 atoms, 100 k-points, bands at 9 k-points): 37 s on 16 vCPUs (Intel Xeon).", "Together these used 3.0 vCPU-hours."]}}